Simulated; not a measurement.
{"material": "NbCo₂Ga on SiGe(001)", "family": "metallic compounds on silicon and germanium", "design": {"semiconductor": "SiGe", "face": "(001)", "contact": "NbCo2Ga"}, "method": "Our DFT code. The contact is strained by up to 7% to fit the semiconductor's face, in up to eight orientations. For each, the learned potential PET-MAD searches where the two crystals end and how their outer atoms lie. Cells are ranked by its interface energy plus its energy for straining 1 nm of the contact. The lowest four, of those within 0.4 J/m² of the lowest, are relaxed in r²SCAN with PAW at 480 eV. Each alternates semiconductor and contact, with no vacuum and two interfaces, which are searched separately. Unless the face is polar, its barrier is the mean of the two. The electrostatic potential in the semiconductor's middle places the bulk's HSE06 band edges against r²SCAN's Fermi level, and the result is the mean over the cells. A cell's k-mesh is shifted to leave out the zone's centre and its other high-symmetry points, so that r²SCAN's narrow gap holds the Fermi level back less. VASP supplied the edges' small steps from the k-mesh to the true extrema, and the valence edge's rise by spin–orbit coupling.", "check_against_measurements": {"summary": "This method failed its comparison with measurements on such contacts. Against published barriers of 12 compound contacts on Si and Ge, half of them sputtered nitrides and most with one reading, it was 0.30 eV off (root mean square). The difference between two contacts was 0.36 eV off, which is worse than the 0.26 eV of predicting none, and had the right sign in only 7 of 18 pairs that differ by 0.2 eV or more. Three of the nitrides, including the worst miss, had an amorphous layer at the interface, which the calculation lacks, but it fails without them too. SiGe and interface energies are unchecked. So these values are this method's, and aren't known to be a real contact's.", "properties": {}}, "no_result": "2 of its 3 cells gave no result, as their electrons didn't reach self-consistency, their distances or energies were impossible, or their runs were lost.", "run_times": ["structure search with the learned potential PET-MAD, 5 runs (150 to 215 atoms): 863 to 1,288 s each on 16 vCPUs (AMD EPYC).", "r²SCAN relaxation in our DFT code, with no result, 2 runs: 8,566 to 8,796 s each on 16 vCPUs (AMD EPYC, Intel Xeon).", "r²SCAN relaxation in our DFT code (183 atoms): 5,828 s on 16 vCPUs (AMD EPYC).", "r²SCAN single point in our DFT code (183 atoms): 5,133 s on 60 vCPUs (AMD EPYC)."]}